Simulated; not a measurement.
{"formula": "HfZn2", "space_group": "Fd-3m", "property": "the elastic constants, and the bulk, shear and Young's moduli, in HSE06", "method": {"name": "small strains in HSE06, starting from the crystal as relaxed in HSE06", "program": "dft", "run_in": "HSE06", "in_general": "The crystal is relaxed in HSE06, with D3 dispersion if its ground state is in HSE06+D3 or has layers, chains or molecules, and strained slightly along each independent direction, in its magnetic order. Each cell's atoms are relaxed on a coarse k-mesh, and r²SCAN's change of stress on a fine one corrects for that, except in magnetic, correlated or nearly gapless insulators. The moduli are Hill's means at 0 K. The DFT code relaxes the crystal and each strained cell's atoms, and gives the stresses. Our own scripts combine them and fit the constants."}, "caution": "Some of these results are doubtful; see the notes after them.", "structure": {"origin_choice": 2, "cell": {"a": 7.364}, "sites": [["Hf", "8a", 0.125, 0.125, 0.125], ["Zn", "16d", 0.5, 0.5, 0.5]], "relaxed_in": "HSE06", "starting_structure": "a measured one from the Crystallography Open Database"}, "values": {"bulk_modulus_in_HSE06_in_GPa": 111, "shear_modulus_in_HSE06_in_GPa": 75, "Young's_modulus_in_HSE06_in_GPa": 183}, "notes_on_the_results": {"notes": ["The DFT code strained the relaxed crystal in HSE06. Its largest moment is 0.68 μB. Its stresses are corrected for a coarse k-mesh by runs of r²SCAN. r²SCAN has next to no gap there, so a second coarse mesh checks that correction. HSE06 is poor for d metals. In a magnetic alloy or element, HSE06 has several states of the d orbitals, and one of lower symmetry may lie below this one. In our tests in HSE06 one did in four of eight such metals, by 0.04 to 0.21 eV per atom.", "Elastic constants in GPa (atoms relaxed under strains of about 2%): C₁₁ = 202, C₁₂ = 64.8, C₄₄ = 79.3.", "A polycrystal, by Hill's mean: bulk modulus 111 GPa, shear modulus 74.8 GPa, Young's modulus 183 GPa, Poisson's ratio 0.22.", "With 216 k-points on the coarse mesh in place of 125, the bulk and shear moduli are 111 and 75.5 GPa, and single strains' stiffnesses move by up to 2%.", "Held at HSE06's lattice and not its own, and with its atoms relaxed, r²SCAN gives a bulk modulus of 107 GPa and a shear modulus of 69.9 GPa."], "on_the_method": {"caveats": ["The DFT code strained the relaxed crystal in HSE06. Its largest moment is 0.68 μB. Its stresses are corrected for a coarse k-mesh by runs of r²SCAN.", "With 216 k-points on the coarse mesh in place of 125, the bulk and shear moduli are 111 and 75.5 GPa, and single strains' stiffnesses move by up to 2%.", "r²SCAN has next to no gap there, so a second coarse mesh checks that correction. HSE06 is poor for d metals. In a magnetic alloy or element, HSE06 has several states of the d orbitals, and one of lower symmetry may lie below this one. In our tests in HSE06 one did in four of eight such metals, by 0.04 to 0.21 eV per atom."]}}, "run_times": {"this_calculation": ["r²SCAN relaxation in a fixed cell for the elastic constants, 3 runs (6 atoms, 13×13×13 k-mesh, spin-polarised): from 38 s (1 step) to 2.2 min (3 steps) on 16 vCPUs (AMD EPYC), summing to 4.1 min.", "HSE06 relaxation in a fixed cell for the elastic constants, 3 runs (6 atoms, 5×5×5 k-mesh, spin-polarised, 1 step): 43 to 67 s each on 16 vCPUs (AMD EPYC), summing to 2.9 min.", "r²SCAN single point for the elastic constants, 6 runs (6 atoms, spin-polarised): from 18 s (5×5×5 k-mesh) to 70 s (13×13×13 k-mesh) on 4 vCPUs, summing to 4.0 min.", "r²SCAN single point for the elastic constants, 2 runs (6 atoms, 13×13×13 k-mesh, spin-polarised): 36 to 41 s each on 16 vCPUs (AMD EPYC).", "HSE06 single point for the elastic constants, 2 runs (6 atoms, 6×6×6 k-mesh, spin-polarised): 1.7 to 3.4 min each on 16 vCPUs (AMD EPYC).", "Together these used 3.8 vCPU-hours."]}}